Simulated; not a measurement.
{"material": "amorphous Zr₆₇Ti₃₃ oxide", "nominal_atomic_percent": {"O": 66.67, "Ti": 11.0, "Zr": 22.33}, "how_its_cells_were_made": "The learned potential PET-MAD-S 1.6 cooled 6 melts of about 100 atoms (starting temperature 3500 to 4000 K) at 77 to 87 K/ps, with its pressure corrected to DFT's, to 45% of their starting temperature, and then to 300 K in a few ps. VASP, in r²SCAN+rVV10 without spin, then relaxed each glass's atoms and volume at 0 K. Springs kept the hot anions from pairing. So fast a quench leaves more disorder than a real glass has, and the composition may really crystallise or unmix.", "cell": "Number 3 of 6. One cell's values scatter about the glass's.", "atoms_in_the_cell": {"O": 68, "Ti": 11, "Zr": 23}, "structure": {"method": "A learned potential's quench, last relaxed in r²SCAN+rVV10 by our DFT code.", "cubic_cell_side_angstrom": 10.723, "positions_angstrom": {"O": [[4.63, 9.79, 4.4], [8.82, 7.37, 1.94], [2.33, 8.09, 1.63], [4.34, 6.91, 0.96], [3.5, 3.49, 8.19], [3.81, 7.39, 4.92], [5.2, 1.45, 8.79], [0.43, 1.64, 6.6], [7.22, 8.8, 5.22], [4.1, 9.69, 2.01], [6.79, 0.9, 4.68], [7.53, 7.23, 10.19], [3.12, 6.29, 7.29], [8.83, 6.87, 7.53], [9.54, 9.64, 7.3], [1.59, 10.23, 4.16], [5.83, 3.39, 6.49], [5.37, 3.14, 10.57], [0.94, 3.57, 8.75], [5.26, 8.4, 10.07], [6.94, 8.72, 7.66], [7.48, 10.38, 9.38], [8.33, 2.03, 10.43], [9.68, 4.08, 7.17], [7.71, 5.12, 5.59], [5.87, 0.33, 0.53], [4.11, 8.89, 7.62], [1.73, 4.15, 6.49], [1.5, 4.41, 2.37], [9.38, 0.01, 4.83], [1.62, 10.25, 7.75], [4.04, 4.48, 2.01], [5.28, 5.61, 9.14], [1.7, 6.94, 3.65], [10.67, 2.85, 0.5], [9.36, 9.57, 0.05], [1.15, 2.76, 4.24], [0.17, 5.22, 4.84], [10.64, 8.89, 2.62], [9.64, 1.01, 2.3], [1.3, 8.25, 6.09], [5.81, 10.63, 6.77], [9.01, 7.29, 4.53], [3.23, 1.28, 6.61], [6.17, 3.97, 3.69], [0.39, 6.49, 1.22], [2.47, 5.37, 10.18], [5.97, 6.69, 6.26], [7.11, 1.86, 2.26], [0.23, 1.15, 9.34], [6.15, 6.9, 3.49], [9.44, 4.82, 2.29], [7.26, 10.02, 2.48], [0.9, 6.33, 7.96], [8.2, 1.71, 6.93], [4.27, 1.74, 4.11], [2.04, 8.32, 9.94], [1.07, 10.38, 0.96], [2.66, 1.91, 10.15], [10.01, 7.26, 9.76], [9.52, 4.73, 9.8], [4.35, 1.93, 1.75], [7.52, 3.8, 8.4], [6.86, 5.25, 0.87], [3.77, 10.37, 10.05], [3.48, 4.68, 4.61], [1.56, 1.72, 2.15], [9.22, 2.79, 4.31]], "Ti": [[5.78, 6.59, 10.51], [1.12, 1.45, 0.26], [2.31, 4.86, 8.46], [8.36, 1.32, 3.77], [3.68, 8.79, 0.37], [7.84, 3.51, 6.68], [4.49, 1.43, 10.6], [10.02, 5.72, 8.31], [0.31, 3.42, 5.72], [7.84, 6.87, 6.0], [0.42, 10.59, 2.71]], "Zr": [[2.13, 5.99, 5.48], [5.4, 5.44, 4.69], [5.0, 1.59, 5.95], [9.67, 2.76, 9.2], [7.58, 8.2, 3.25], [2.25, 8.21, 7.91], [2.52, 5.89, 1.34], [8.55, 8.62, 9.0], [5.99, 3.64, 1.77], [5.24, 8.59, 5.98], [10.44, 6.48, 3.26], [5.41, 0.41, 2.82], [0.36, 8.42, 0.5], [5.47, 3.67, 8.65], [5.52, 10.06, 8.83], [0.47, 10.2, 6.14], [7.89, 10.47, 6.39], [7.95, 0.35, 0.59], [10.59, 3.17, 2.56], [8.84, 5.94, 0.56], [2.99, 3.05, 3.1], [2.94, 8.74, 3.57], [1.96, 1.77, 8.03]]}}, "density": {"method": "The volume that VASP's r²SCAN+rVV10 gave after the learned potential's quench.", "known_error": "It was 4% from the measured density (root mean square) in 45 oxide glasses and dense films.", "g_per_cm3": 5.0}, "thermal_conductivity": {"method": "Calculated by the harmonic theory of Allen and Feldman, in r²SCAN+rVV10 without spin, by our plane-wave PAW DFT code. That relaxed the cell's atoms again at its volume, to 0.003 eV/Å, and found its force constants by perturbation theory, at 500 eV and Γ. They were interpolated to 4×4×4 wavevectors, with the long-ranged forces of the Born charges. A mode's diffusivity sums its couplings to the others by the heat flux, and we gave that sum's delta function a Gaussian's standard deviation of 1.1 meV, which is four spacings of the lower half of the modes. The modes have Bose–Einstein statistics, and the structure is frozen at every temperature. Anharmonicity, the long free paths of sound waves, any electrons' heat and a film's interfaces are left out.", "known_error": "It usually reads low, and it failed its check on films. For about 55 bulk oxide glasses at room temperature, it gave a median 0.8 of the measured value, and 0.65 to 1.1 for eight in ten. About a quarter of those were measured as diffusivities, which we multiplied by our own heat capacities. For 19 oxide and nitride films the median was 0.8 too, but that range was 0.5 to 1.6, and it predicted the changes between one laboratory's films no better than assuming none. In–Zn and In–Ga–Zn oxides read 0.45 to 0.75, and no oxide of Hf or Zr could be checked. Other temperatures are nearly unchecked, and the cold values can be much lower still, as Si₃N₄'s was at 100 K.", "cautions": ["Some of these results are doubtful; see the notes after them."], "at_300_k_w_per_m_k": 1.07, "along_x_y_and_z_at_300_k_w_per_m_k": [1.04, 1.1, 1.08], "by_temperature_w_per_m_k": {"100 K": 0.507, "150 K": 0.721, "200 K": 0.878, "250 K": 0.991, "300 K": 1.07, "400 K": 1.17, "500 K": 1.23, "600 K": 1.27}, "notes_on_the_results": {"cautions": ["In this cell, some interpolated modes away from Γ are imaginary, and are left out."]}}, "dielectric_response": {"method": "Perturbation theory in r²SCAN+rVV10 by our DFT code, on a shifted 2×2×2 mesh, with the ions' part from the harmonic modes at Γ. One soft mode can dominate that part in a cell.", "known_error": "These weren't themselves checked against measurements. In 356 oxide cells both constants were a median 2% above those of a method in VASP, whose static constant erred by about 25% against measured oxides. That one was 1.6 to 1.8 times too high for five of nine films with much La or Zr, and only 0.4 to 0.6 of the four highest measured constants, those of Nb₂O₅, SrTa₂O₆, LaLuO₃ and a bismuth borate.", "electronic_dielectric_constant": 4.93, "static_dielectric_constant": 25.0, "mean_born_charges_e": {"O": -2.57, "Ti": 4.88, "Zr": 5.28}}, "run_times": ["r²SCAN+rVV10 relaxation, perturbation theory with a field and Allen–Feldman sums in our DFT code (102 atoms): 700 s on 16 vCPUs (AMD EPYC)."]}